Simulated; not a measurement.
{"material": "amorphous Si₆₃Al₂₂La₁₅ oxynitride with 24% N", "family": "silicate glasses and oxynitrides", "design": {"base": "Si", "second": "Al", "second_percent": 22, "third": "La", "third_percent": 15, "fourth": null, "fourth_percent": 0, "nitrogen": 24}, "nominal_atomic_percent": {"Al": 8.4, "La": 5.72, "N": 14.84, "O": 47.0, "Si": 24.04}, "method": "The learned potential PET-MAD-S 1.6 cooled 6 melts of about 99 atoms (starting temperature 4000 to 4300 K) at 89 to 95 K/ps, with its pressure corrected to DFT's, to 45% of their starting temperature, and then to 300 K in a few ps. r²SCAN+rVV10 then relaxed each glass's atoms and volume at 0 K. Springs kept the hot anions from pairing. So fast a quench leaves more disorder than a real glass has, and the composition may really crystallise or unmix. VASP then calculated the cells in r²SCAN+rVV10 at one k-point, without spin. A cell counts as relaxed if no force is over 0.15 eV/Å. A learned potential proposes how the ions follow a strain or a field, and directions in which it slides are pinned. That can leave one cell's modulus a fifth too high. The moduli are Voigt's averages, an upper bound. Neighbours are counted within 1.32 times the cation's usual distance to its three nearest anions, and their means are over the cations. The mean bond length averages each kind of bond's median. The formation energy is from the elements' crystals and molecules, whose runs had their own cutoff and k-meshes, with no correction. ε∞ and the Born charges are plain r²SCAN's. The spectrum is VASP's r²SCAN+U, with a U of 3 eV on La's 4f shell, in Dudarev's form. It is of independent electrons on a 2×2×2 mesh, with the empty bands raised by HSE06's shift from r²SCAN+U's levels. Tauc's line is fitted where α is 30,000 to 200,000 per cm, and no gap is given where it ends well below the cells' lowest transitions. The index is at 633 nm, from ε∞ in a finite field, with that spectrum's dispersion.", "check_against_measurements": {"summary": "Against measurements on dense films and bulk glasses of oxides and oxynitrides, this method's mean error, and its root-mean-square error in a change, were: density 1% low and 5% (45 cases); Young's modulus 18% low and 21% (29 cases); index 1% high and 3% (34 cases); dielectric constant κ 3% low and 37% (76 cases); Tauc gap 13% low and 23% (31 cases, and 1 with no value). Over amorphous materials of all sorts, they were 1% high and 2% for 50 bond lengths, and 1% high and 13% for 53 coordination numbers. No formation energy or thermal conductivity was compared. Those cases had no U on La, so the Tauc gap and the index with it haven't been compared with measurements.", "properties": {"density": {"bar": "met", "least_change_taken_as_resolved": "12%"}, "Young's modulus": {"bar": "missed, with an error in a change of 21% (23% among films), against a bar of 11% and 64% for predicting no change", "least_change_taken_as_resolved": "26%"}, "refractive index": {"bar": "missed, with an error in a change of 4.1% among films, against a bar of 3.5% and 19% for predicting no change", "least_change_taken_as_resolved": "7%"}, "dielectric constant κ": {"bar": "missed, with an error in a change of 37% (45% among films), against a bar of 15% and 90% for predicting no change", "least_change_taken_as_resolved": "45%"}, "Tauc gap": {"bar": "missed, with an error in a change of 23%, against a bar of 9% and 39% for predicting no change", "least_change_taken_as_resolved": "26%"}, "mean bond length": {"bar": "missed, with an error in a change of 2.7% among films, against a bar of 2% and 22% for predicting no change", "least_change_taken_as_resolved": "4%"}, "mean coordination number": {"bar": "missed, with an error in a change of 13% (15% among films), against a bar of 10% and 69% for predicting no change", "least_change_taken_as_resolved": "17%"}}}, "density_g_per_cm3": {"mean": 3.371, "standard_error": 0.046, "cells": 6}, "youngs_modulus_gpa": {"mean": 106.212, "standard_error": 4.794, "cells": 6}, "refractive_index": {"mean": 1.748, "standard_error": 0.005, "cells": 4}, "static_dielectric_constant": {"mean": 8.663, "standard_error": 0.268, "cells": 4}, "tauc_gap_ev": {"mean": 4.962, "standard_error": 0.114, "cells": 4}, "mean_coordination": {"mean": 4.485, "standard_error": 0.042, "cells": 6}, "mean_bond_length_angstrom": {"mean": 1.907, "standard_error": 0.011, "cells": 6}, "formation_energy_ev_per_atom": {"mean": -2.646, "standard_error": 0.015, "cells": 6}, "reuss_lower_bound_on_youngs_modulus_gpa": 97.187, "neighbours": {"Al": {"N": {"number": 1.06, "median_distance_angstrom": 1.871}, "O": {"number": 3.08, "median_distance_angstrom": 1.787}}, "La": {"N": {"number": 1.412, "median_distance_angstrom": 2.565}, "O": {"number": 5.618, "median_distance_angstrom": 2.584}}, "N": {"Al": {"number": 0.602, "median_distance_angstrom": 1.871}, "La": {"number": 0.545, "median_distance_angstrom": 2.565}, "Si": {"number": 2.068, "median_distance_angstrom": 1.711}}, "O": {"Al": {"number": 0.55, "median_distance_angstrom": 1.787}, "La": {"number": 0.682, "median_distance_angstrom": 2.584}, "Si": {"number": 1.393, "median_distance_angstrom": 1.637}}, "Si": {"N": {"number": 1.273, "median_distance_angstrom": 1.711}, "O": {"number": 2.727, "median_distance_angstrom": 1.637}}}, "spectrum": {"note": "Near and below the gap it includes the defect states that so fast a quench leaves.", "photon_energy_ev": [4.0, 4.5, 5.0, 5.5, 6.0, 6.5, 7.0, 7.5, 8.0], "epsilon_2": [0.0, 0.009, 0.04, 0.118, 0.285, 0.577, 0.867, 1.246, 1.668]}, "notes_on_the_results": {"remarks": ["HSE06's highest filled and lowest empty levels at Γ, which may be a defect's, lie 4.32, 4.37, 4.41, 4.39 eV apart in the cells. It puts the six levels on each side of the gap 1.01 eV further apart, on average, than r²SCAN+U does.", "Tauc's line is fitted to the cells' mean r²SCAN+U spectrum of independent electrons, raised by that much, where α is 30,000 to 200,000 cm⁻¹. α first reaches 10,000 cm⁻¹ at 5.25 eV and 100,000 cm⁻¹ at 6.60 eV.", "The cells' own indices are 1.742, 1.747, 1.739, 1.762, and those cells' mean density is 3.379 g/cm³."]}, "run_times": ["melt and quench on the learned potential PET-MAD-S 1.6 (with VASP's single points, to correct its pressure), 6 runs (97 to 102 atoms): 5,302 to 5,959 s each on 4 vCPUs (AMD EPYC).", "r²SCAN+rVV10 relaxation in VASP, 6 runs (97 to 102 atoms): 241 to 548 s each on 16 vCPUs (AMD EPYC, Intel Xeon).", "r²SCAN response to a field in VASP, 4 runs (97 to 102 atoms): 1,457 to 2,868 s each on 16 vCPUs (AMD EPYC).", "r²SCAN+rVV10 force constants in VASP, 4 runs (97 to 102 atoms): 577 to 710 s each on 16 vCPUs (AMD EPYC).", "r²SCAN+rVV10 elastic constants in VASP, 6 runs (97 to 102 atoms): 723 to 1,202 s each on 16 vCPUs (AMD EPYC, Intel Xeon).", "HSE06 levels in VASP, 4 runs (97 to 102 atoms): 126 to 222 s each on 16 vCPUs (AMD EPYC, Intel Xeon).", "r²SCAN+U levels in VASP, 4 runs (97 to 102 atoms): 109 to 199 s each on 4 vCPUs (AMD EPYC, Intel Xeon).", "r²SCAN+U optical spectrum in VASP, 4 runs (97 to 102 atoms): 580 to 964 s each on 16 vCPUs (AMD EPYC)."]}